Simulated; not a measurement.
{"fragment": "Cl2", "formula": "Cl2", "face": "Ni₂Al₃(10-11)", "about": "Part of a network of reactions for the thermal atomic layer deposition of Ni2Al3 on itself. The slab was cut from the crystal at rev-vdW-DF2's lattice (a = 4.023, c = 4.895 Å), and is 8.5 Å thick, with its lowest 56% of atoms held and Al outermost. In rev-vdW-DF2 it had the lowest surface energy of 27 endings of 9 low-index faces that aren't polar, each in its smallest cell, at chemical potentials midway between those of the film's equilibria with its two neighbouring solids. In rev-vdW-DF2's tests of this slab with Cl, CO and an adatom, a finer k-mesh than the energies' moved an energy of adsorption by up to 0.01 eV (0.9%), a wider cell (where the site was the same) by 0.01 eV (0.9%), and more held layers by 0.04 eV (2.9%), where the percentages are of those energies' mean size.", "method": "Plane-wave PAW DFT. rev-vdW-DF2 made the structures and vibrations, from starts that learned potentials proposed, and r²SCAN+rVV10, optB88-vdW and RPBE are single points on those structures. optB88-vdW is close kin to rev-vdW-DF2, so their agreement shows little, and RPBE has no dispersion, so it binds large fragments too weakly. A star marks what is adsorbed. Each fragment is alone in its cell on a clean face, where a film that grows is crowded and rough. Energies are electronic, with no zero-point energy unless they say so. The slab is Al60Ni30, with its lowest 50 atoms held, in a cell of 1.21 nm² by 25 Å, with a dipole correction. Its k-mesh is 2×2 shifted for structures and 3×3 for energies, which are extrapolated from a Gaussian smearing of 0.2 eV. Each energy had a search for lower electronic states. rev-vdW-DF2's also tested for a magnet, and the other methods have spin only where it found one. Free molecules and solids were relaxed in rev-vdW-DF2 too, in cells and meshes of their own, and each method has one cutoff for them and the slab. Atoms count as bonded within 1.22 times the sum of their covalent radii plus 0.1 Å, and hollows of different stacking aren't told apart. Wavenumbers are with the slab held still, so by the reduced mass the stretch of a bond to one of its atoms is too low, by up to about half where that atom is much the lighter.", "search": "The learned potential PET-MAD relaxed 40 starts, which were made by docking it at random sites. Another learned potential relaxed 48 more starts. DFT relaxed 2 of the proposed structures.", "known_errors": ["Against 9 binding energies of H, O and small molecules on Ru, Rh and Ir, derived from measurements, the mean absolute error was 0.33 eV (29% of the mean size) in rev-vdW-DF2, 0.49 (43%) in r²SCAN+rVV10, 0.33 (29%) in optB88-vdW and 0.29 (25%) in RPBE. In rev-vdW-DF2, all of them were too strong. RPBE's error is mostly that of NH₃ and two alkanes, which it binds too weakly or not at all. In rev-vdW-DF2, 7 differences between them of over 0.2 eV (0.61 on average) were 25% off, and 100% had the right sign. So rev-vdW-DF2 missed our pass mark (0.2 eV and 25%, with differences under 50% off and 85% right in sign). Trends between faces are barely tested. No measured case had a halogen, a precursor or a large ligand, or was on Mo or a compound.", "A random 75 early fragments were searched again, about three times as hard and from another seed. In rev-vdW-DF2 that found a state over 0.1 eV lower (3% of a mean formation energy) in 6 of them, by at most 0.8 eV. The larger ones among them had had about 50 to 65 starts on PET-MAD, where later ones have 112."], "first_starts_that_became_something_else_on_PET-MAD": {"2 Cl*": 40}, "outcome": "No minimum was found in which it stays whole. In rev-vdW-DF2 the lowest of its starts relaxed to 2 Cl*.", "run_times": ["a search for a fragment's poses with the learned potential PET-MAD (92 atoms): 213 s on 16 vCPUs (Intel Xeon).", "relaxations with a learned potential, and not DFT (92 atoms): 15 s on one shared H100.", "rev-vdW-DF2 relaxation of a slab, 3 runs (90 to 92 atoms): 31 to 165 s each on 16 vCPUs (AMD EPYC, Intel Xeon).", "rev-vdW-DF2 single point on a slab, with a search for lower electronic states, 2 runs (90 atoms): 43 to 650 s each on 16 vCPUs (Intel Xeon).", "r²SCAN+rVV10 single point on a slab, with a search for lower electronic states (90 atoms): 135 s on 16 vCPUs (AMD EPYC).", "optB88-vdW single point on a slab, with a search for lower electronic states (90 atoms): 32 s on 16 vCPUs (AMD EPYC).", "RPBE single point on a slab, with a search for lower electronic states (90 atoms): 42 s on 16 vCPUs (AMD EPYC)."]}